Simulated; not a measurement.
{"formula": "RbGa3", "space_group": "I-4m2", "property": "elastic stiffness", "method": {"name": "r²SCAN, from the stresses under strains of about 1% with the atoms relaxed, at 0 K", "program": "dft", "known_error": "In our tests of r²SCAN on semiconductors and insulators without moments, the bulk modulus was typically 6% from the measured one (167 crystals), and the shear modulus 4%, mostly too high (57)."}, "notes": ["The constants are the independent ones, in Voigt's notation, with x along a and y in the plane of a and b.", "The first three moduli are a polycrystal's, as Hill's means of Reuss's and Voigt's bounds, and they give the sound speeds and the Debye temperature. The hydrostatic bulk modulus is a single crystal's, in the limit of zero pressure. The minimum conductivity is Cahill's estimate of what vibrations alone would carry in the same solid fully disordered, at high temperature, and isn't the crystal's.", "An elastically stable crystal can still have unstable vibrations."], "caution": "The crystal's structure or ground state is in some doubt; see the notes after the results.", "structure": {"cell": {"a": 6.296, "c": 14.94}, "sites": [["Rb", "2a", 0, 0, 0], ["Rb", "4f", 0, 0.5, 0.1278], ["Ga", "2b", 0, 0, 0.5], ["Ga", "8i", 0.2071, 0, 0.2236], ["Ga", "8i", 0.3068, 0, 0.3911]], "relaxed_in": "r²SCAN", "starting_structure": "a calculated one from the Materials Project"}, "values": {"bulk_modulus_GPa": 37.7, "shear_modulus_GPa": 28.5, "young_modulus_GPa": 68.4, "poisson_ratio": 0.2, "elastically_stable": true, "elastic_constants_GPa": {"C11": 89.1, "C12": 6.1, "C13": 14.5, "C33": 91.7, "C44": 29.5, "C66": 14.7}, "density_g_per_cm3": 4.96, "hydrostatic_bulk_modulus_GPa": 37.7, "bulk_modulus_bounds_GPa": [37.7, 37.8], "shear_modulus_bounds_GPa": [26.7, 30.4], "universal_anisotropy_index": 0.7, "bulk_over_shear_modulus": 1.32, "young_moduli_along_x_y_z_GPa": [86.6, 86.6, 87.3], "linear_compressibilities_along_x_y_z_per_TPa": [9.29, 9.29, 7.97], "longitudinal_sound_speed_km_per_s": 3.91, "transverse_sound_speed_km_per_s": 2.4, "mean_sound_speed_km_per_s": 2.65, "debye_temperature_K": 271, "minimum_lattice_thermal_conductivity_W_per_m_K": 0.57}, "ground_state": {"method": "r²SCAN", "program": "dft", "energy_above_hull_meV_per_atom": 0, "magnetic_order": "none"}, "notes_on_the_results": {"notes": ["The remaining notes are on the crystal's structure and ground state.", "In r²SCAN, a gap as narrow as this crystal's is often half the real one, or less."]}, "run_times": {"this_property": ["r²SCAN relaxation in a fixed cell for the elastic constants, 5 runs (12 atoms, 200 k-points): from 17 s (3 steps) to 43 s (4 steps) on 16 vCPUs (AMD EPYC), summing to 2.7 min."]}}